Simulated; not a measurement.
{"formula": "LiRa2ReO6", "space_group": "Fm-3m", "property": "electric field gradients and quadrupole couplings", "method": {"name": "r²SCAN", "program": "dft", "known_error": "In our tests on 74 crystals, 83 quadrupole couplings of various elements lay typically 10% from the measured ones, and within 25% four times in five, though small ones can be far off."}, "notes": ["The gradients are for atoms at rest. Vzz is the tensor's principal value of largest size. A coupling is the size of eQVzz/h, for the isotope's tabulated quadrupole moment Q (Stone, IAEA, INDC(NDS)-0833, 2021).", "Spin–orbit coupling is left out, which can move the gradients at and beside Re. In our tests it moved some heavy elements' by next to nothing, and Bi's in Bi₂Se₃ by over half.", "The remaining notes are on the crystal's structure and ground state.", "Nearly all the compounds of Ra from which the hull is built are copies of like elements' compounds, so a missing competing phase is likelier than usual.", "The gap in r²SCAN is typically 20 to 30% too narrow, by our tests."], "structure": {"cell": {"a": 8.289}, "sites": [["Li", "4a", 0, 0, 0], ["Ra", "8c", 0.25, 0.25, 0.25], ["Re", "4b", 0.5, 0.5, 0.5], ["O", "24e", 0.2725, 0, 0]], "relaxed_in": "r²SCAN", "starting_structure": "a guess, made by putting other elements into another crystal's structure, with its cell estimated from like compounds, by learned potentials and a fit to DFT's volumes"}, "values": {"sites": {"Li": {"Vzz_1e21_V_per_m2": 0.0}, "Ra": {"Vzz_1e21_V_per_m2": 0.0}, "Re": {"Vzz_1e21_V_per_m2": 0.0}, "O": {"Vzz_1e21_V_per_m2": 1.48, "asymmetry": 0.0, "Vzz_axis": "along ⟨100⟩ (towards a neighbouring Re)", "isotope": "17O", "quadrupole_coupling_size_MHz": 0.917, "highest_NQR_line_MHz": 0.275}}}, "ground_state": {"method": "r²SCAN", "program": "dft", "energy_above_hull_meV_per_atom": 0, "magnetic_order": "none"}, "notes_on_the_results": {"notes": ["Among the atoms of O, Vzz lies along 3 different directions.", "By Löwdin's projections, O's p orbital along the axis of Vzz holds 1.63 electrons, and the two across it 1.64 each on average. These counts move charge from anions to cations, so they compare only between sites with like neighbours, and to about 0.03 electron. In our tests an imbalance of under 0.2 electron followed the gradient poorly."]}, "run_times": {"this_property": ["r²SCAN single point with electric field gradients (10 atoms, 7×7×7 k-mesh): 11 s on 4 vCPUs (Intel Xeon).", "r²SCAN single point (10 atoms, 7×7×7 k-mesh): 12 s on 4 vCPUs (Intel Xeon).", "Together these used 92 vCPU-seconds."]}}